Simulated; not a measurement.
{"formula": "C22H24CuN6O10", "space_group": "P-1", "property": "electric field gradients and quadrupole couplings", "method": {"name": "r²SCAN+rVV10", "program": "dft", "known_error": "In our tests on 74 crystals, none a known magnet or with a U, 83 quadrupole couplings lay typically 10% from the measured ones, but small ones can be far off, and in four salts with nearly degenerate d orbitals Fe's Mössbauer splittings were mostly 1.6 to 3 times too large."}, "notes": ["The gradients are for atoms at rest. Vzz is the tensor's principal value of largest size. A coupling is the size of eQVzz/h, for the isotope's tabulated quadrupole moment Q (Stone, IAEA, INDC(NDS)-0833, 2021). A site's number counts its element's sites in the structure's order.", "The gradients are those of the magnetic state, whose order, uneven filling of the orbitals or slight distortion can give a site a gradient or an asymmetry that the structure's symmetry forbids. Where it makes a site's atoms differ, the largest is given. An NQR line leaves out the hyperfine field of that order, which would split it.", "Our tests had no ²H, and no ¹⁴N in a molecule. Where water or a CH₃, NH₃ or NH₄ group turns, a measured coupling is an average, and can be far smaller.", "The remaining notes are on the crystal's structure and ground state.", "r²SCAN binds monovalent Cu in oxides too weakly against divalent Cu and the metal, by about 0.1 eV for each Cu atom in our test against measurement. So it makes Cu₂O unstable against CuO and Cu, though the real one is stable.", "Without a U, the gap in r²SCAN+rVV10 of a compound with moments on an open d shell can be several times too narrow.", "r²SCAN+rVV10 can choose the wrong magnetic order, or give one to a crystal that really has none."], "caution": "Some of these results are doubtful; see the notes after them.", "values": {"sites": {"N1": {"Vzz_1e21_V_per_m2": 3.04, "asymmetry": 0.65, "isotope": "14N", "quadrupole_coupling_size_MHz": 1.5, "highest_NQR_line_MHz": 1.37}, "N2": {"Vzz_1e21_V_per_m2": -6.22, "asymmetry": 0.2, "isotope": "14N", "quadrupole_coupling_size_MHz": 3.08, "highest_NQR_line_MHz": 2.46}, "N3": {"Vzz_1e21_V_per_m2": 3.2, "asymmetry": 0.75, "isotope": "14N", "quadrupole_coupling_size_MHz": 1.58, "highest_NQR_line_MHz": 1.48}, "H1": {"Vzz_1e21_V_per_m2": 2.26, "asymmetry": 0.18, "isotope": "2H", "quadrupole_coupling_size_MHz": 0.156, "highest_NQR_line_MHz": 0.124}, "H2": {"Vzz_1e21_V_per_m2": 2.85, "asymmetry": 0.08, "isotope": "2H", "quadrupole_coupling_size_MHz": 0.197, "highest_NQR_line_MHz": 0.151}, "H3": {"Vzz_1e21_V_per_m2": 2.67, "asymmetry": 0.04, "isotope": "2H", "quadrupole_coupling_size_MHz": 0.184, "highest_NQR_line_MHz": 0.14}, "H4": {"Vzz_1e21_V_per_m2": 2.74, "asymmetry": 0.03, "isotope": "2H", "quadrupole_coupling_size_MHz": 0.19, "highest_NQR_line_MHz": 0.144}, "H5": {"Vzz_1e21_V_per_m2": 2.85, "asymmetry": 0.03, "isotope": "2H", "quadrupole_coupling_size_MHz": 0.197, "highest_NQR_line_MHz": 0.149}, "H6": {"Vzz_1e21_V_per_m2": 2.84, "asymmetry": 0.1, "isotope": "2H", "quadrupole_coupling_size_MHz": 0.196, "highest_NQR_line_MHz": 0.152}, "H7": {"Vzz_1e21_V_per_m2": 2.71, "asymmetry": 0.13, "isotope": "2H", "quadrupole_coupling_size_MHz": 0.187, "highest_NQR_line_MHz": 0.147}, "H8": {"Vzz_1e21_V_per_m2": 2.68, "asymmetry": 0.06, "isotope": "2H", "quadrupole_coupling_size_MHz": 0.185, "highest_NQR_line_MHz": 0.141}, "H9": {"Vzz_1e21_V_per_m2": 2.07, "asymmetry": 0.17, "isotope": "2H", "quadrupole_coupling_size_MHz": 0.143, "highest_NQR_line_MHz": 0.114}, "H10": {"Vzz_1e21_V_per_m2": 3.27, "asymmetry": 0.14, "isotope": "2H", "quadrupole_coupling_size_MHz": 0.226, "highest_NQR_line_MHz": 0.177}, "H11": {"Vzz_1e21_V_per_m2": 2.86, "asymmetry": 0.05, "isotope": "2H", "quadrupole_coupling_size_MHz": 0.198, "highest_NQR_line_MHz": 0.151}, "H12": {"Vzz_1e21_V_per_m2": 3.42, "asymmetry": 0.11, "isotope": "2H", "quadrupole_coupling_size_MHz": 0.237, "highest_NQR_line_MHz": 0.184}, "Cu": {"Vzz_1e21_V_per_m2": -11.3, "asymmetry": 0.37, "Vzz_axis": "at 89° to its shortest bond (to O)", "isotope": "63Cu", "quadrupole_coupling_size_MHz": 59.9, "highest_NQR_line_MHz": 30.6}, "C1": {"Vzz_1e21_V_per_m2": 1.28, "asymmetry": 0.27}, "C2": {"Vzz_1e21_V_per_m2": -2.43, "asymmetry": 0.2}, "C3": {"Vzz_1e21_V_per_m2": -2.35, "asymmetry": 0.57}, "C4": {"Vzz_1e21_V_per_m2": 2.81, "asymmetry": 0.91}, "C5": {"Vzz_1e21_V_per_m2": -2.34, "asymmetry": 0.15}, "C6": {"Vzz_1e21_V_per_m2": 3.44, "asymmetry": 0.14}, "C7": {"Vzz_1e21_V_per_m2": 3.68, "asymmetry": 0.11}, "C8": {"Vzz_1e21_V_per_m2": 2.14, "asymmetry": 0.95}, "C9": {"Vzz_1e21_V_per_m2": 3.26, "asymmetry": 0.38}, "C10": {"Vzz_1e21_V_per_m2": 3.45, "asymmetry": 0.12}, "C11": {"Vzz_1e21_V_per_m2": 3.04, "asymmetry": 0.1}, "O1": {"Vzz_1e21_V_per_m2": -12.4, "asymmetry": 0.5, "isotope": "17O", "quadrupole_coupling_size_MHz": 7.67, "highest_NQR_line_MHz": 2.2}, "O2": {"Vzz_1e21_V_per_m2": 10.3, "asymmetry": 0.71, "isotope": "17O", "quadrupole_coupling_size_MHz": 6.35, "highest_NQR_line_MHz": 1.76}, "O3": {"Vzz_1e21_V_per_m2": -12.9, "asymmetry": 0.56, "isotope": "17O", "quadrupole_coupling_size_MHz": 7.95, "highest_NQR_line_MHz": 2.26}, "O4": {"Vzz_1e21_V_per_m2": -12.4, "asymmetry": 0.85, "isotope": "17O", "quadrupole_coupling_size_MHz": 7.67, "highest_NQR_line_MHz": 2.08}, "O5": {"Vzz_1e21_V_per_m2": -13.9, "asymmetry": 0.22, "isotope": "17O", "quadrupole_coupling_size_MHz": 8.58, "highest_NQR_line_MHz": 2.55}}}, "structure": {"cell": {"a": 6.942, "b": 8.11, "c": 10.797, "alpha": 90.95, "beta": 94.06, "gamma": 103.02}, "sites": [["N", "2i", 0.0167, 0.3498, 0.2904], ["N", "2i", 0.1834, 0.8667, 0.0694], ["N", "2i", 0.206, 0.5667, 0.3874], ["H", "2i", 0.0364, 0.7723, 0.7483], ["H", "2i", 0.027, 0.634, 1.0034], ["H", "2i", 0.0779, 0.8285, 0.4803], ["H", "2i", 0.0395, 0.8702, 0.3214], ["H", "2i", 0.162, 0.2295, 0.5962], ["H", "2i", 0.2454, 0.5554, 0.7389], ["H", "2i", 0.3133, 0.3417, 0.3571], ["H", "2i", 0.3007, 0.4874, 0.0739], ["H", "2i", 0.3289, 0.6467, 0.4362], ["H", "2i", 0.4302, 0.1318, 0.5438], ["H", "2i", 0.3918, 0.3375, 0.8178], ["H", "2i", 0.4526, 0.8416, 0.5741], ["Cu", "1a", 0, 0, 0], ["C", "2i", -0.0055, 0.7785, 0.393], ["C", "2i", 0.0275, 0.6097, 0.3591], ["C", "2i", 0.0927, 0.5291, 0.7021], ["C", "2i", 0.1651, 0.7009, 0.0517], ["C", "2i", 0.1968, 0.4097, 0.345], ["C", "2i", 0.3164, 0.6224, 0.0902], ["C", "2i", 0.3126, 0.0033, 0.7552], ["C", "2i", 0.3493, 0.9631, 0.1269], ["C", "2i", 0.3553, 0.1505, 0.1293], ["C", "2i", 0.4873, 0.7202, 0.1515], ["C", "2i", 0.5048, 0.8933, 0.1728], ["O", "2i", 0.158, 0.9594, 0.811], ["O", "2i", 0.2061, 0.1911, 0.0707], ["O", "2i", 0.3245, 0.9767, 0.6412], ["O", "2i", 0.4879, 0.2194, 0.4865], ["O", "2i", 0.4981, 0.2508, 0.183]], "relaxed_in": "r²SCAN+rVV10", "starting_structure": "a measured one from the Crystallography Open Database"}, "ground_state": {"method": "r²SCAN+rVV10", "program": "dft", "energy_above_hull_meV_per_atom": 180, "magnetic_order": "ferromagnetic", "kind_of_order_is_decided_in_this_method": false}, "notes_on_the_results": {"notes": ["By Löwdin's projections, Cu's d orbitals hold 9.29 electrons, and dxy + dx²−y² − (dxz + dyz)/2 − dz² is −0.58, with z along the axis of Vzz. These counts move charge from anions to cations, so they compare only between sites with like neighbours, and to about 0.03 electron. A positive imbalance makes Vzz more positive, but uneven p orbitals, which aren't counted, often outweigh it.", "Where the asymmetry is near 1, Vzz's sign and axis say little.", "The remaining notes are on the crystal's structure and ground state.", "The magnetic order is undecided, since the lowest states are too close to rank with confidence."]}, "run_times": {"this_property": ["r²SCAN+rVV10 single point with electric field gradients (63 atoms, 72 k-points, spin-polarised): 1.9 min on 16 vCPUs (AMD EPYC).", "r²SCAN+rVV10 single point (63 atoms, 72 k-points, spin-polarised): 2.2 min on 16 vCPUs (AMD EPYC).", "Together these used 66 vCPU-minutes."]}}